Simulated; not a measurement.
{"material": "amorphous Ti₀.₇Hf₀.₃O₂ on InGaAs₂", "family": "amorphous insulators on silicon, germanium and other cubic channels", "design": {"channel": "InGaAs2", "host": "Ti", "guest": "Hf", "share": 0.3, "nitrogen": 0}, "what": "band alignment of amorphous Ti₀.₇Hf₀.₃O₂ and InGaAs₂(001), as the mean of 10 stacks", "method": "A stack is periodic, with two abrupt interfaces on InGaAs₂(001), and has no native oxide, interlayer or hydrogen. No fixed charge is added. Both of the channel's faces end in Ga and In. The insulator has just enough extra anions to take the electrons of the faces' cut bonds. The channel is an unstrained, ordered cell of eight atoms, and not a random alloy. The insulator was melted and quenched between the faces by the learned potential PET-MAD, with every mass set to 25 u, under restraints that keep the channel whole, its back bonds free of anions, the anions apart and the film unpolarised. Then r²SCAN relaxed it for up to about eight steps at one k-point, with the channel's inner planes held, and lined up the two sides by the potentials at their atoms. The insulator's edges are medians over 6 cells of the glass alone, which PET-MAD quenched and r²SCAN relaxed. They are from PBE0 with 1/ε∞ of exact exchange, in one snapshot of PET-MAD's zero-point and 300 K vibrations. The channel's edges are HSE06's at r²SCAN's lattice, with the valence edge raised as spin–orbit coupling raises r²SCAN's. The code is our DFT code, but for the channel's lattice and spin–orbit shift and the glass's ε∞, which are VASP's. VASP is version 6.6.1, in our patched build r9 for the channel, and our patched build r10 for the permittivity. Stacks and cells of the glass are tested by their structures, with limits of our own, and those that fail are left out of the means. A stack fails if no chain of bonds leads through its insulator, if it holds a molecule of N₂, or if it partly crystallised. A cell of the glass fails for either of the last two reasons, and also counts as partly crystallised if neighbouring cations' bond-order vectors q₆ overlap by over 0.5 on average. One with a bond between two anions is also run in r²SCAN on 2×2×2 k-points, and fails unless it has a gap of at least 0.5 eV there. Any that fail several tests are counted under only one. The method's own check against measurements was made without these tests. In 4 of the 6 cells of the glass that count, the conduction edge passes over a different number of empty levels in the snapshot than at rest, so its shift with the vibrations is partly a change of level. PET-MAD gives forces in two ways, as the gradient of its energy and by a quicker direct prediction, which needn't agree with it. The glass alone was quenched with the gradient. The stacks, and the glasses in the method's own check against measurements, were quenched with the direct forces. On average, the middles of the stacks' films are 90% as dense as the glass. The optical permittivity is from r²SCAN in VASP.", "check_against_measurements": {"summary": "This method failed its check, against internal photoemission from one group on 12 channels and photoemission from seven groups on silicon. Between channels, a change in the insulator's conduction edge over the channel's valence edge was 0.68 eV off (root mean square), where 0.5 was allowed and predicting no change gives 0.70. A change of insulator was 0.69 eV off for electrons, against 0.64, and 0.87 for holes, against 0.92. Without silica, both were about twice as far off as predicting no change. Against internal photoemission, the conduction edges of insulators other than silica lay 0.5 eV too low on silicon, on average, and 0.5 eV too high on germanium. Barriers for holes were 0.7 eV too high on average, and Al₂O₃'s and HfO₂'s on silicon 0.9 to 2.3 eV too high. Nine of the alloy channels weren't compared, SiGe among them. The channel's gap, which the barrier for electrons subtracts, is unchecked, as are the density, the permittivity and the bonds.", "properties": {}}, "caveats": ["The potential feels no long-range field, and it sets where the ions near the interface end up, and so the interface's dipole. Melting eight pairs again in r²SCAN moved their mean barriers by up to 0.7 eV, and the standard errors leave that out.", "A stack has a gap if r²SCAN gives it over 0.3 eV at its one k-point. The others are averaged in, and the mean is unsound if they are the majority.", "By our own rule, a cell is partly crystallised if its cations' strongest Bragg peak is over half a perfect crystal's. Glassy ones have 0.15 to 0.4 of it, and some lie between.", "The hybrid's gaps of these glasses can miss those of real films by about 2 eV either way. Silica's is 9.9 eV against a measured 8.9 (Afanas'ev and Stesmans, 2000)."], "percent_of_stacks_with_a_gap": 100.0, "channel_gap_ev": 0.52, "values": {"electron_barrier_ev": 1.706, "hole_barrier_ev": 2.744, "insulator_gap_ev": 4.971, "density_g_cm3": 4.977, "optical_permittivity": 4.516}, "standard_errors_of_sampling": {"electron_barrier_ev": 0.066, "hole_barrier_ev": 0.081, "insulator_gap_ev": 0.092, "density_g_cm3": 0.068, "optical_permittivity": 0.079}, "standard_deviation_between_stacks_ev": 0.172, "with_the_glass_edges_from": {"r2scan": {"electron_barrier_ev": 0.892, "hole_barrier_ev": 1.99}, "hse06": {"electron_barrier_ev": 1.425, "hole_barrier_ev": 2.639}, "dielectric_dependent_pbe0_at_rest": {"electron_barrier_ev": 1.676, "hole_barrier_ev": 2.889}}, "tests_of_the_structures": {"stacks": {"calculated": 10, "passed": 10}, "cells_of_the_glass": {"calculated": 6, "passed": 6}}, "definitions": "The barrier for holes is the channel's valence edge less the insulator's, and that for electrons is the insulator's conduction edge less the channel's. By our own rule, the glass's valence edge passes over one filled level for every 20 anions, which in oxides usually puts it 0.2 to 0.7 eV under the highest, and with nitrogen can put it further. Its conduction edge passes over up to as many empty levels that are spread over fewer than ten atoms.", "run_times": ["r²SCAN and HSE06 on the channel's crystal in our DFT code (8 atoms): 279 s on 16 vCPUs (AMD EPYC).", "melt and quench of the insulator on the channel with PET-MAD, 10 runs (241 atoms): 1,043 to 1,632 s each on 16 vCPUs (AMD EPYC).", "r²SCAN relaxation of the stack in our DFT code, 10 runs (241 atoms): 284 to 987 s each on 16 vCPUs (AMD EPYC, Intel Xeon).", "melt, quench and vibrations of the glass with PET-MAD, on its energy's gradient, 6 runs (102 atoms): 4,078 to 4,319 s each on 4 vCPUs (AMD EPYC).", "r²SCAN relaxation of the glass in our DFT code, 6 runs (102 atoms): 180 to 432 s each on 16 vCPUs (AMD EPYC).", "levels of the glass in our DFT code, once with HSE06 and twice with dielectric-dependent PBE0, 6 runs (102 atoms): 377 to 1,117 s each on 16 vCPUs (AMD EPYC, Intel Xeon)."]}